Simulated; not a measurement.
{"formula": "CeYPdSe3", "space_group": "Cmcm", "property": "magnetic ordering temperature, exchange couplings and magnons", "method": {"name": "r²SCAN linear response, with a classical Monte Carlo", "program": "The DFT code and UppASD 6.0.2", "known_error": "Our tests had too few crystals with such spins to give its error."}, "notes": ["These values belong to the calculated collinear order, which may well not be the real one, and another order would have others.", "The spins are turned slightly, with all the electrons free to relax, and the energy is mapped on E = −Σ J e·e over pairs of unit vectors, so a positive J favours parallel spins.", "The response is on a k-mesh of 54 points, with 252 empty bands and a smearing of 0.05 eV.", "The Curie–Weiss temperature is much rougher than an ordering temperature, and can have the wrong sign where couplings compete.", "With the same couplings, quantum spins S would have mean-field and Curie–Weiss temperatures (S + 1)/S times as large as these classical ones.", "The remaining notes are on the crystal's structure and ground state.", "r²SCAN leaves the 4f electron of trivalent Ce at the Fermi level, which can make an insulator a metal. A partly filled 4f shell has several states in r²SCAN, and a calculation can end in one that is up to 0.1 eV per atom above the lowest.", "Beside the open 4f shell of trivalent Ce, Eu or Yb, the gap in r²SCAN usually opens at the 4f levels, and was 4 to 8 times too narrow in our tests on five oxides.", "r²SCAN can choose the wrong magnetic order, or give one to a crystal that really has none."], "caution": "Some of these results are doubtful; see the notes after them.", "values": {"neel_temperature_K": null}, "structure": {"cell": {"a": 4.057, "b": 13.456, "c": 10.293}, "sites": [["Ce", "4c", 0, 0.245, 0.25], ["Y", "4a", 0, 0, 0], ["Pd", "4c", 0, 0.5266, 0.25], ["Se", "4c", 0, 0.9051, 0.25], ["Se", "8f", 0, 0.3514, 0.5603]], "relaxed_in": "r²SCAN", "starting_structure": "a calculated one from the Open Quantum Materials Database"}, "ground_state": {"method": "r²SCAN", "program": "dft", "energy_above_hull_meV_per_atom": 19, "magnetic_order": "antiferromagnetic", "kind_of_order_is_decided_in_this_method": false}, "notes_on_the_results": {"notes": ["Because of the f moments of Ce, none of the figures below is given as a value.", "In this calculation it is an insulator, with a gap of 0.16 eV. That is judged on a k-mesh, between whose points so narrow a gap may close. Its spins are Ce 1.00 μB, with what they induce around them. Spin–orbit coupling is left out, and the functional describes the f moments of Ce badly, so what follows may be far from the truth.", "The chief couplings in meV, each with the first atom's number of such neighbours and how their spins lie: Ce–Ce +2.05 (2 at 4.06 Å, parallel), +0.01 (4 at 5.53 Å, half opposed), +0.13 (4 at 7.03 Å, parallel), −0.05 (4 at 9.07 Å, parallel).", "All of one atom's couplings add up to: Ce +4.55 meV. In such a sum each counts as positive where it favours this order. The model fades them out between 7 and 14 Å, and each sum is of the faded ones, though the chief couplings are given whole. In the model, parallel spins lie 0.04 meV per spin below this order, with the structure held.", "Cooled in UppASD, the model ends in another collinear order, 0.04 meV per spin below this order. That gain is 1.9% of the cooled state's energy. In that state the Ce–Ce pairs at 5.53 Å that are opposed in this order have a mean cosine of +1.00, and the Ce–Ce pairs at 9.30 Å that are opposed in this order have a mean cosine of +1.00.", "In a classical Monte Carlo (UppASD) the cooled state orders at 6.5 K, against 18 K in mean field. That state isn't the collinear order that was calculated. In one direction its order has next to no stiffness, since its layers or chains are hardly coupled or since couplings cancel, and a lone layer or chain of such spins never quite orders. So the Monte Carlo's figure is only an estimate: the temperature at which the order spreads across the finite sample that was simulated, or across one of its layers. Whether and where the real crystal orders would depend on its anisotropy and on quantum fluctuations, which are left out. The Curie–Weiss temperature is +18 K for these classical spins.", "In our tests this response put near neighbours' couplings up to about 4 meV too far in favour of the order that it started from. With couplings as weak as these, that can decide whether the order is stable, and raise its temperature and its magnons' energies and speeds.", "The remaining notes are on the crystal's structure and ground state.", "The magnetic order is undecided, since the states that were compared may fill their orbitals differently."]}, "run_times": {"this_property": ["r²SCAN single point (24 atoms, 40 k-points, spin-polarised, light settings): 59 s on 16 vCPUs (Intel Xeon).", "r²SCAN single point with exchange couplings (24 atoms, 54 k-points, spin-polarised): 14 min on 32 vCPUs (Intel Xeon).", "UppASD, classical Heisenberg Monte Carlo temperature scan with the model's ground state (4 spins and 156 couplings per cell, supercells of some thousands of spins): 41 s on 16 vCPUs (Intel Xeon).", "Together these used 8.0 vCPU-hours."]}}